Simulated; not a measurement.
{"title": "Diffusion of Al through Mo₃Si, by Mo vacancies", "series": ["Al in silicides, on a metal's site", "Guests in Mo₃Si, on the Mo site"], "method": "Plane-wave PAW DFT in our DFT code, in a neutral periodic cell of the ideal crystal, of fixed size, at 0 K, with no zero-point energy or spin–orbit coupling. The learned potential PET-MAD-S 1.6 proposed starting structures, and gives none of the values. r²SCAN relaxed them with quicker settings: a 2×2×2 k-mesh, a smearing of 0.2 eV, coarser grids, larger cores for a host's late metals, and plane waves that fade out around 390 eV. r²SCAN's energies are single points at those structures, on a 5×5×5 mesh (interpolated from a coarser one) with that cutoff at 450 eV and a search for lower electronic and magnetic states, and are extrapolated from a smearing of 0.1 eV to none. PBEsol, RPBE and optB86b-vdW gave single points on the coarse mesh, with spin only where r²SCAN has moments and with those structures stretched to each one's own lattice, and take r²SCAN's correction for the mesh.", "search": "The potential found 8 forms and tried 57 paths between them. r²SCAN then made 9 relaxations, screened the saddles that could matter by single points, and made 4 climbing-image elastic bands, from bent starts. No saddle's vibrations were calculated. The search allows one vacancy, within 4.6 Å of the guest, and at most one host atom on a wrong site, so it leaves out clusters of vacancies. This is diffusion through the perfect lattice, while in a real film grain boundaries are often much faster.", "definitions": "The migration barrier is the highest saddle of the lowest path found on which the guest can travel without end, over the defect's lowest form. The pair has to travel as a whole, so the vacancy must also get round the guest, or leave it and come back. A binding energy is positive where the two attract. The activation energies are the highest saddle over the lone guest on its site, with and without the cost of making the vacancy, and hold at low temperature while few guests are paired. But where a vacancy costs less than the binding energy, most guests on these sites are paired in equilibrium, so the one with equilibrium vacancies counts from the pair, and equals the migration barrier. Clusters aren't allowed for. A guest that prefers another sort of site has to pay that difference too. A removed host atom goes to a reservoir at either of two limits. Each is where the host meets that pure element (body-centred cubic Mo; diamond-cubic Si) or, if that comes first, where the other element's vacancies cost nothing. Each method has its own limits, which are named as in r²SCAN. These are outer bounds, which ignore antisites, the host's other compounds and any that the guest would form. A relaxation volume is by how much the defect would swell a free crystal, and directions are on the conventional cell's three axes.", "known_errors": "Against measurements, the main method's activation energies with equilibrium vacancies, taken at a pure element's chemical potential or midway between the two and not at these records' narrower limits, were 51% off on average (2.25 eV, and at worst 101% too high, for Mo in MoSi₂) for 10 cases in TiC, ZrC, NbC, NiAl, MoSi₂, TiSi₂, CoSi₂ and TiN, and 9 were too high. That misses our mark for the values. The other functionals erred alike. The cell's size and the search's limits explain a part. The rest, which wasn't tested, is probably that real samples are off stoichiometry, and diffuse by clusters of defects or along boundaries. So diffusion in a real film may be many decades faster. The barrier wasn't checked apart from the other terms. In tests, a final mesh 1.6 times as dense moved 9 barriers by 0.01 eV on average (0.4% of their size, and 0.03 eV at most), and 21 vacancies' formation energies by 0.03 eV on average (1.4% of their size, and 0.13 eV at most). Cells of twice the size moved 14 barriers by 0.09 eV on average (3.0% of their size, and 0.39 eV at most), and 12 vacancies' formation energies by 0.07 eV on average (2.3% of their size, and 0.29 eV at most). VASP in our DFT code's place moved 7 barriers by 0.01 eV on average (0.3% of their size, and 0.02 eV at most), and 4 vacancies' formation energies by 0.01 eV on average (0.3% of their size, and 0.02 eV at most). The search can miss a lower path or form. Of 53 routes that a test searched again, twice as hard and with other potentials, 4 ended with a saddle or a resting form over 0.1 eV lower, and 2 with one that much higher, by up to 23% of the barrier. Binding energies are less sure in proportion. The denser mesh moved 7 of them by 0.03 eV on average (9% of their size, and 0.06 eV at most), and the larger cells moved 10 by 0.04 eV (10%, and 0.14 eV at most).", "doubts": ["Some of these results are doubtful; see the notes after them."], "host": {"name": "Mo₃Si", "structure": "Cr₃Si type (A15)", "space_group": "Pm-3n (223)", "r²SCAN lattice constants, Å": [4.884, 4.884, 4.884], "r²SCAN bulk modulus, GPa": 264, "supercell": "128 sites, at least 13.81 Å from their images", "formation energy, eV per atom": {"r²SCAN": -0.33, "PBEsol": -0.37, "RPBE": -0.31, "optB86b-vdW": -0.31}, "r²SCAN mean Bader charges, e": {"Mo": 0.21, "Si": -0.62}, "r²SCAN chemical potentials, in eV from the pure elements'": {"Mo-rich": {"Mo": 0.0, "Si": -1.32}, "Si-rich": {"Mo": -0.44, "Si": 0.0}}}, "values": {"migration barrier, eV": {"r²SCAN": 2.46, "PBEsol": 2.51, "RPBE": 2.24, "optB86b-vdW": 2.33}, "vacancy's formation energy, eV": {"against pure Mo": {"r²SCAN": 2.22, "PBEsol": 2.33, "RPBE": 2.03, "optB86b-vdW": 2.16}, "Mo-rich": {"r²SCAN": 2.22, "PBEsol": 2.33, "RPBE": 2.03, "optB86b-vdW": 2.16}, "Si-rich": {"r²SCAN": 1.78, "PBEsol": 1.83, "RPBE": 1.62, "optB86b-vdW": 1.75}}, "activation energy with equilibrium vacancies, eV": {"Mo-rich": {"r²SCAN": 4.38, "PBEsol": 4.44, "RPBE": 3.95, "optB86b-vdW": 4.13}, "Si-rich": {"r²SCAN": 3.94, "PBEsol": 3.95, "RPBE": 3.54, "optB86b-vdW": 3.72}}, "binding energy of the lowest pair, eV": {"r²SCAN": 0.3, "PBEsol": 0.39, "RPBE": 0.32, "optB86b-vdW": 0.37}, "activation energy at a fixed concentration of vacancies, eV": {"r²SCAN": 2.16, "PBEsol": 2.12, "RPBE": 1.92, "optB86b-vdW": 1.97}, "r²SCAN binding energy of a pair 4.57 Å apart, partly with the quicker settings, eV": 0.04, "the path's highest hop that moves the guest": {"in which": "the guest moves 3.03 Å", "its top over the lowest pair, eV": {"r²SCAN": 1.51, "PBEsol": 1.53, "RPBE": 1.36, "optB86b-vdW": 1.39}}, "directions": "That barrier is for travel in all three dimensions.", "agreement": "r²SCAN, PBEsol, RPBE and optB86b-vdW put the migration barrier from 2.24 to 2.51 eV, a spread of 11% of r²SCAN's value."}, "rates": {"about": "Each is log₁₀ of a rate in s⁻¹, as ν exp(−E/kT) with that functional's energy. ν is 3.4 THz, the frequency in a sine-shaped well of the limiting hop's r²SCAN height, length and mass. That leaves out the entropy and the number of equivalent hops, which can add two or more decades, and an error of 0.1 eV is 0.75 decades at 400 °C.", "one pair's passages over the highest saddle": {"100 °C": {"r²SCAN": -20.6, "PBEsol": -21.3, "RPBE": -17.8, "optB86b-vdW": -19.0}, "400 °C": {"r²SCAN": -5.9, "PBEsol": -6.2, "RPBE": -4.3, "optB86b-vdW": -4.9}, "800 °C": {"r²SCAN": 1.0, "PBEsol": 0.8, "RPBE": 2.0, "optB86b-vdW": 1.6}}}, "the lowest form, in r²SCAN": {"form": "The guest is on a site of Mo, 0.32 Å from its centre. Empty site: Mo (2.1 Å from the guest).", "guest's nearest atoms' distances, Å": {"Si": [2.63, 2.63, 2.85, 2.85], "Mo": [2.67, 2.87, 2.87, 2.87, 2.87, 3.11, 3.11, 3.11, 3.11]}, "guest's Bader charge, e": 1.66, "guest's Bader volume, Å³": 8.1, "guest's moment, μB": 0.0, "relaxation volume, Å³": -5.6, "atoms around the guest (x y z from it, Å)": "Si -0.95 0.00 -2.45; Si -0.95 0.00 2.45; Mo 2.67 0.00 0.00; Si 1.52 -2.41 0.00; Si 1.52 2.41 0.00; Mo -0.90 2.44 -1.22; Mo -0.90 -2.44 -1.22; Mo -0.90 -2.44 1.22; Mo -0.90 2.44 1.22; Mo 1.52 1.22 2.42; Mo 1.52 -1.22 2.42; Mo 1.52 1.22 -2.42; Mo 1.52 -1.22 -2.42"}, "the highest saddle, in r²SCAN": {"on a hop in which": "an atom of Mo moves 3.04 Å", "that atom's nearest atoms' distances, Å": {"Si": [2.42, 2.43], "Mo": [2.5, 2.51, 2.93, 2.93], "Al": [2.58]}, "guest's nearest atoms' distances, Å": {"Mo": [2.46, 2.46, 2.58, 2.69, 2.7, 2.94, 2.95, 2.99, 2.99], "Si": [2.54, 2.54, 3.12, 3.13]}, "guest's Bader charge, e": 1.81, "guest's Bader volume, Å³": 5.8, "guest's moment, μB": 0.0, "relaxation volume, Å³": -3.6, "atoms around the guest (x y z from it, Å)": "Mo 2.42 0.31 0.31; Mo -2.42 0.31 0.31; Si 1.25 -2.19 0.29; Si -1.25 0.29 -2.20; Mo 0.01 1.83 1.82; Mo -1.23 -2.19 -0.97; Mo 1.23 -0.97 -2.20; Mo -1.24 -2.22 1.48; Mo 1.24 1.48 -2.22; Mo 1.19 -0.73 2.64; Mo -1.19 2.65 -0.72; Si -1.37 0.09 2.81; Si 1.38 2.81 0.08"}, "path": {"about": "Energies here are r²SCAN's with the quicker settings, over form A, which is the lowest with the final ones. These hops can be repeated without end, and each round advances the guest by 2.44 Å along [0 1 0] on average.", "forms": {"A": {"energy, eV": 0.0, "form": "The guest is on a site of Mo, 0.32 Å from its centre. Empty site: Mo (2.1 Å from the guest)."}, "B": {"energy, eV": 0.26, "form": "The guest is on a site of Mo, 0.04 Å from its centre. Empty site: Mo (4.5 Å from the guest)."}, "C": {"energy, eV": 0.29, "form": "The guest is on a site of Mo, 0.03 Å from its centre. Empty site: Mo (3.0 Å from the guest)."}}, "hops": [{"from": "B", "to": "C", "in which": "an atom of Mo moves 2.06 Å", "top, eV": 1.69}, {"from": "C", "to": "C", "in which": "an atom of Mo moves 3.04 Å", "top, eV": 2.45}, {"from": "C", "to": "C", "in which": "the guest moves 3.03 Å", "top, eV": 1.52}, {"from": "C", "to": "C", "in which": "an atom of Mo moves 3.04 Å", "top, eV": 2.45}, {"from": "C", "to": "C", "in which": "an atom of Mo moves 2.1 Å", "top, eV": 1.49}, {"from": "C", "to": "B", "in which": "an atom of Mo moves 2.06 Å", "top, eV": 1.69}]}, "notes_on_the_results": {"doubts": ["A host atom's hop limits the path, and atoms can take wrong sites well under its top. Cycles with two host atoms on wrong sites weren't tried, so the barrier is an upper bound."]}, "run_times": ["r²SCAN relaxation of the perfect supercell, in our DFT code (128 atoms): 153 s on 16 vCPUs (Intel Xeon).", "r²SCAN single points at the full cutoff, on the fine mesh with a search for lower electronic states, and on the coarse mesh, in our DFT code, 6 runs (127 to 128 atoms): 41 to 54 s each on one H100.", "single points in PBEsol, RPBE, optB86b-vdW, in our DFT code, 4 runs (127 to 128 atoms): 12 to 26 s each on one H100.", "relaxations of a reference crystal or molecule in each functional, in our DFT code, 8 runs (1 to 8 atoms): 5 to 21 s each on 8 vCPUs (AMD EPYC).", "a search for forms and paths with the learned potential PET-MAD-S 1.6, which only proposes structures (127 atoms): 1,200 s on 8 vCPUs (AMD EPYC).", "a stretch of the search for the lowest path, which is many r²SCAN relaxations and elastic bands, in our DFT code (127 atoms): 162 s on one H100.", "a search for single sites' forms with the learned potential PET-MAD-S 1.6, which only proposes structures, 2 runs (127 to 128 atoms): 85 to 691 s each on 4 vCPUs (AMD EPYC, Intel Xeon).", "r²SCAN relaxations of one site, in our DFT code, 2 runs (127 to 128 atoms): 131 to 152 s each on 8 vCPUs (AMD EPYC)."]}